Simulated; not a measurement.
{"formula": "Zn2InSbO6", "space_group": "R3", "property": "surface energy and band edges", "of": {"face": "(0 0 0 1)", "terminations": ["In, with 3 O at 0.96 Å beneath it as cut", "Zn, with 3 O at 0.67 Å and Sb at 1.65 Å beneath it as cut"]}, "method": {"name": "r²SCAN on a slab", "program": "dft"}, "notes": ["The cut breaks 12.4 In–O (2.22 Å) and 12.4 Zn–O (2.34 Å) bonds per nm², for the two new faces together.", "The slab's two sides differ, so its energy and stress are their means, and any pair of numbers is in the order of the terminations.", "The slab is bare and stoichiometric. A learned potential (PET-OMat) chose its cut.", "The values leave out spin–orbit coupling.", "The remaining notes are on the crystal's structure and ground state.", "The gap of an oxide of Zn, Cd, In or tetravalent Sn in r²SCAN is often half the real one."], "caution": "Some of these results are doubtful; see the notes after them.", "structure": {"cell": {"a": 5.281, "c": 14.074}, "sites": [["Zn", "3a", 0, 0, 0], ["Zn", "3a", 0, 0, 0.4951], ["In", "3a", 0, 0, 0.218], ["Sb", "3a", 0, 0, 0.7113], ["O", "9b", 0.0022, 0.7089, 0.6197], ["O", "9b", 0.0271, 0.339, 0.7808]], "relaxed_in": "r²SCAN", "starting_structure": "a calculated one, made by putting other elements into a structure from the Materials Project or the Crystallography Open Database and relaxing it with the learned potential PET-OMat", "slab": {"atoms": 50, "thickness_A": 23.5, "surface_cell": {"a": 5.28, "b": 5.28, "gamma": 120.0}}}, "values": {"mean_surface_energy_J_per_m2": null, "ionisation_energy_eV": null, "electron_affinity_eV": null}, "ground_state": {"method": "r²SCAN", "program": "dft", "energy_above_hull_meV_per_atom": 13, "magnetic_order": "none"}, "notes_on_the_results": {"notes": ["As cut, the slab has an electric field inside, from a polar cut or from charge that passes between its sides, and it wasn't relaxed. Another termination of this face needn't have one. Such a field tilts a slab's levels, and makes its energy depend on its thickness. So its figures are unreliable, and none is given as a value."], "on_the_method": {"known_error": "None applies, since it gives no value."}}, "run_times": {"this_property": ["The learned potential PET-OMat, first guess at the structure, which DFT may not use (10 atoms): 8 s on 4 vCPUs (AMD EPYC).", "The learned potential PET-OMat, screening and relaxations of candidate slabs, 5 runs (at most 128 atoms): from 1.9 min (1 face) to 7.7 min (14 faces) on 16 vCPUs (AMD EPYC), summing to 17 min.", "r²SCAN single point, 26 runs: from 11 s (20 atoms, 72 k-points) to 6.5 min (100 atoms, 60 k-points, cell with vacuum) on 16 vCPUs (AMD EPYC), summing to 42 min.", "r²SCAN single point, 6 runs: from 15 s (10 atoms, 96 k-points) to 31 s (40 atoms, 6 k-points, cell with vacuum) on 4 vCPUs (AMD EPYC), summing to 1.9 min.", "r²SCAN single point, 5 runs: from 9 s (10 atoms, 120 k-points) to 2.5 min (80 atoms, 12 k-points, cell with vacuum) on 4 vCPUs, summing to 5.0 min.", "r²SCAN relaxation in a fixed cell, 5 runs (cell with vacuum): from 28 s (60 atoms, 6 k-points, 5 steps) to 3.3 min (100 atoms, 28 k-points, 4 steps) on 16 vCPUs (AMD EPYC), summing to 9.4 min.", "HSE06 single point with band energies (10 atoms, 98 k-points, bands at 2 k-points): 29 s on 16 vCPUs (AMD EPYC).", "r²SCAN single point with band energies, 2 runs (10 atoms, bands at 1 k-point): 8 s (98 k-points) and 8 s (4×4×4 k-mesh) on 4 vCPUs (AMD EPYC).", "r²SCAN single point with band energies, 2 runs (12 k-points, cell with vacuum): 76 s (60 atoms, bands at 29 k-points) and 3.1 min (120 atoms, bands at 17 k-points) on 16 vCPUs (AMD EPYC).", "HSE06 single point, 3 runs (cell with vacuum): from 50 s (40 atoms, 6 k-points) to 4.8 min (80 atoms, 6 k-points) on 16 vCPUs (AMD EPYC), summing to 9.6 min.", "r²SCAN relaxation in a fixed cell (80 atoms, 6 k-points, cell with vacuum, 5 steps): 5 s on one H100 GPU.", "r²SCAN relaxation in a fixed cell (40 atoms, 9 k-points, cell with vacuum, 5 steps): 75 s on 4 vCPUs (AMD EPYC).", "Together these used 23 vCPU-hours and 5 s of an H100.", "These runs were for 7 cuts of its faces together."]}}